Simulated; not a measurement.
{"property": "capture of carriers at a defect's level", "host": "4H-SiC", "formula": "SiC", "space_group": "P6_3mc", "defect": "O on a site of C next to a vacancy of C", "symbol": "O_C–v_C", "level": "(+2/+1)", "lies_on": "the hexagonal site of C and the quasi-cubic site of C", "series": ["Capture at the levels of O_C–v_C in 4H-SiC", "Capture at the (+2/+1) level of O_C in 4H-SiC, alone and with a neighbouring defect", "Capture at the (+2/+1) level of v_C in 4H-SiC, alone and with a neighbouring defect"], "method": "Every value is calculated by DFT, and not measured, in our plane-wave PAW DFT code. Each is under its method's name: the screened hybrid HSE06; DD-r²SCAN, which is r²SCAN with a share of 1/ε∞ = 0.151 of unscreened exact exchange; the middle-range hybrid HISS; or plain r²SCAN, whose gap is too narrow. The cell has 160 sites, on r²SCAN's lattice, with a shifted 2×2×2 k-mesh and smooth cutoffs centred on 510 eV (HSE06 and HISS) and 540 eV (DD-r²SCAN and r²SCAN). Each charge's start came from a search of many sites, shapes and spins in r²SCAN and HSE06, on an earlier build. HSE06 relaxed those starts. To find two states that a downhill path joins, one charge's structure is then given the other charge and relaxed. Each method relaxed both states at those spins, and followed each along the line through the minima, with closed shells kept unpolarised. Lower electronic states were searched for at both minima's structures, and not at the other points. The points take a looser SCF tolerance than the default, which moved a test's energy by under 0.2 meV. Where the carrier leaves its orbital on the defect, the difference of the two curves is extended as a straight line. Levels have Kumagai and Oba's correction (Phys. Rev. B 89, 195205), and count from that method's own band edges. The ions beyond the cell are added, as a second vibration that a point charge displaces, to the relaxation energies, Huang–Rhys factors, light, barriers and cross-sections. Cross-sections follow Alkauskas, Yan and Van de Walle (Phys. Rev. B 90, 075202), on each method's anharmonic curves. All take HSE06's electron–phonon coupling with the bands within 26 meV of the edge, uncorrected for the cell's charge, and a point charge's Sommerfeld factor at HSE06's harmonic mean mass. That analysis is by our own code. There is no spin–orbit coupling, dispersion term, vibrational entropy or narrowing of the gap by vibrations.", "lab_check": {"result": "This kind missed most of the marks that were set before it was compared with measurements. Only its levels passed. The figures are HSE06's, mostly for Si, Ge and GaN, and no gate oxide or silicon nitride was checked.", "levels": "Passed in HSE06 and DD-r²SCAN, and missed in the other two. 55 of 57 were found, and missed by 0.13 eV on average (10% of the gap), and by up to 0.67. DD-r²SCAN's missed by 0.13, HISS's by 0.18 and r²SCAN's by 0.28. Differences within a host missed by 0.14 eV, which is 90% of their mean size, though those over 0.2 eV had the right sign in 93% of pairs. The only three in oxides (Ga₂O₃ and ZnO) were all about 0.4 eV too shallow (34 to 71% of their depth). HSE06's gaps of GaN and AlN are 8% too narrow, and the other hybrids' 5 to 16% too wide. Oxides' gaps may be further off.", "relaxation_energies": "Missed. 20 were too large by 0.17 eV on average (53% of the measured mean), as an offset and not a factor, and the other hybrids' were larger still. In GaN about 0.07 eV of that comes from how the measured ones are defined. Changes within a host were good to 28%, and those over 0.1 eV had the right sign in 96% of pairs. Ten phonon energies were 37% too low, largely as they leave out the ions beyond the cell.", "light": "Missed. All 16 energies were too low, by 0.45 eV on average (17%; DD-r²SCAN's missed by 12% and HISS's by 11%) and by up to 1.3 in ZnO, though changes over 0.2 eV within a host all had the right sign. Ten widths in GaN were within 11% on average, but their order was unreliable.", "cross_sections": "Missed badly. 30 of 44 got a value. The 16 that release under three times their relaxation energy were off by a median factor of 10, and by up to 10⁵. The other 14 were off by a median factor of about 6,000, and by up to 10¹⁰ or more, nearly all too low, as were all 7 at attractive centres.", "barriers": "Missed. The cross-sections' own had a value for only 11, which missed by 0.02 eV on average, or as much as their size. Of the 16 classical barriers on the curves, 8 were under 0.1 eV, and the rest were 0.12 to 2.3 eV. So a high barrier or a small cross-section here doesn't show that the real capture is slow."}, "known_error": "A random sample, of 69 levels of 25 defects, was repeated in HSE06 in a cell about twice as large, at one k-point. In gaps over 2 eV the levels moved by 0.3% of the gap on average, the relaxation energies by 1.5% of their mean and the barriers by 5% of theirs. In narrower gaps those were 1.3%, 7% and 27%, the last mostly in a few cases. Cross-sections typically moved under twofold, but at worst by over 10⁵ (in Ge). By the later, fuller set of those repeats, about one in nine distances between the minima, and one in seven Huang–Rhys factors, moved by 10% or more. Searching 26 crossings in all coordinates changed their barriers by about 20% of their mean, and lowered 5 by over 0.1 eV. In a small cell, VASP's HSE06 repeated 172 sums of the two relaxation energies to 0.3% of their mean in the wider gaps, and to 0.5% in the narrower. In one more it ended in another electronic state, and was 55% higher. A barrier that rests on an extended curve is rough. Searching 61 defects again, with three times the random moves, found a lower state at 7 of their 183 stable charges (4%).", "definitions": "Q is the mass-weighted distance along the straight line from the higher charge's minimum (x = 0) to the lower's (x = 1). A charge's relaxation energy is its energy at the other's structure above its own minimum. Its phonon energy is from the cell's curvature along Q about that minimum, and its Huang–Rhys factor counts the phonons in its relaxation. A barrier on the curves is the least classical energy at which the two states meet, with the carrier at its band's edge. Tunnelling or a crossing off the line can make a real activation energy far lower, and a repulsive centre's field adds to it. Marcus's is (released − λ)²/4λ, for the mean relaxation energy λ, where the two are within twofold. A capture is inverted if it releases more than the final charge's relaxation energy. Light's energies are vertical ones, between the level and that band's edge. They're given where they lie in the gap and both charges keep the carrier on the defect, and don't show that it glows. A width is at half height, for a Gaussian. It takes one vibration along the line for all those in the cell, and so is narrower than they would give wherever soft and stiff ones both take part. A cross-section is for direct capture by many phonons alone, into one final structure, and is the coefficient over √(3kT/m), with the density-of-states mass. It leaves out capture through excited or hydrogen-like states, other vibrations, Auger capture and light, so a real one can be far larger. The carrier is taken to be in its band, though many oxides trap holes by themselves. A host's atom between the sites, with an empty site beside it, has sometimes just swung aside by about 1 Å, with its bonds whole. A small v is a vacancy.", "band_gap_eV": {"HSE06": 3.14, "DD-r²SCAN": 3.5, "HISS": 3.68, "r²SCAN": 2.61}, "level_above_valence_band_eV": {"HSE06": 1.29, "DD-r²SCAN": 1.36, "HISS": 1.59, "r²SCAN": 0.86}, "distance_between_the_minima_u½Å": {"HSE06": 1.58, "DD-r²SCAN": 1.58, "HISS": 1.62, "r²SCAN": 1.56}, "longest_move_of_an_atom_Å": {"HSE06": 0.2, "DD-r²SCAN": 0.21, "HISS": 0.21, "r²SCAN": 0.2}, "part_of_each_relaxation_energy_from_ions_beyond_the_cell_eV": 0.09, "states": [{"charge": 2, "net_spin_μB": 0, "structure_in_HSE06": "One O lies 0.30 Å from a 4-fold site of C, with 3 Si at 1.83 to 1.86 Å. A 4-fold site of C is empty, 3.33 Å from the O. Of the host's other atoms, these have drawn together: Si–Si from 3.08 to 2.37 Å.", "relaxation_energy_eV": {"HSE06": 0.55, "DD-r²SCAN": 0.55, "HISS": 0.61, "r²SCAN": 0.5}, "phonon_energy_meV": {"HSE06": 39, "DD-r²SCAN": 40, "HISS": 41, "r²SCAN": 38}, "Huang_Rhys_factor": {"HSE06": 13.0, "DD-r²SCAN": 12.0, "HISS": 14.0, "r²SCAN": 12.0}}, {"charge": 1, "net_spin_μB": 1, "structure_in_HSE06": "One O lies 0.31 Å from a 4-fold site of C, with 3 Si at 1.84 to 1.85 Å. A 4-fold site of C is empty, 3.34 Å from the O. Of the host's other atoms, these have drawn together: Si–Si from 3.08 to 2.34 Å.", "relaxation_energy_eV": {"HSE06": 0.58, "DD-r²SCAN": 0.6, "HISS": 0.63, "r²SCAN": 0.56}, "phonon_energy_meV": {"HSE06": 43, "DD-r²SCAN": 43, "HISS": 44, "r²SCAN": 42}, "Huang_Rhys_factor": {"HSE06": 12.0, "DD-r²SCAN": 12.0, "HISS": 13.0, "r²SCAN": 12.0}}], "electron_capture": {"reaction": "O_C–v_C(+2) + e⁻ → O_C–v_C(+1)", "centre": "attractive", "energy_released_eV": {"HSE06": 1.85, "DD-r²SCAN": 2.15, "HISS": 2.09, "r²SCAN": 1.75}, "barrier_rests_on_an_extended_curve_in": "HSE06, DD-r²SCAN, HISS and r²SCAN", "Marcus's_barrier_eV": {"HSE06": 0.72, "DD-r²SCAN": 1.08, "HISS": 0.86, "r²SCAN": 0.71}, "emitted_light_eV": {"HSE06": 1.27, "DD-r²SCAN": 1.55, "HISS": 1.46, "r²SCAN": 1.19}, "its_width_at_0_K_eV": {"HSE06": 0.4, "DD-r²SCAN": 0.41, "HISS": 0.42, "r²SCAN": 0.4}, "absorbed_light_that_frees_the_carrier_eV": {"HSE06": 2.4, "DD-r²SCAN": 2.7, "HISS": 2.7, "r²SCAN": 2.25}, "doubts_on_the_cross_section": "In HSE06 the capture releases over three times its relaxation energy, where one vibration gives far too little, and other routes usually take over. An attractive centre often captures much faster through its hydrogen-like states.", "direct_multiphonon_cross_section_at_300_K_cm²": {"HSE06": 5.7e-21, "DD-r²SCAN": 1.7e-23, "HISS": 1.2e-22, "r²SCAN": 1.5e-20}, "its_range_among_the_hybrids_in_decades": 2.5, "in_HSE06": {"coupling_eV_per_u½Å": 0.0045, "coupling_taken_at": "O_C–v_C(+1)", "Sommerfeld_factor_at_300_K": 19.0, "coefficient_at_300_K_cm³_per_s": 1.1e-13, "cross_section_cm²": {"150 K": 2.3e-21, "450 K": 2.2e-20}, "its_activation_energy_near_300_K_eV": 0.07}}, "hole_capture": {"reaction": "O_C–v_C(+1) + h⁺ → O_C–v_C(+2)", "centre": "repulsive", "energy_released_eV": {"HSE06": 1.29, "DD-r²SCAN": 1.36, "HISS": 1.59, "r²SCAN": 0.86}, "barrier_on_the_curves_eV": {"r²SCAN": 0.09}, "Marcus's_barrier_eV": {"HSE06": 0.23, "DD-r²SCAN": 0.27, "HISS": 0.38, "r²SCAN": 0.05}, "emitted_light_eV": {"HSE06": 0.74, "DD-r²SCAN": 0.8, "HISS": 0.98, "r²SCAN": 0.36}, "its_width_at_0_K_eV": {"HSE06": 0.39, "DD-r²SCAN": 0.39, "HISS": 0.41}, "absorbed_light_that_frees_the_carrier_eV": {"HSE06": 1.88, "DD-r²SCAN": 1.95, "HISS": 2.22, "r²SCAN": 1.41}, "direct_multiphonon_cross_section_at_300_K_cm²": {"HSE06": 1.5e-19, "DD-r²SCAN": 5.8e-20, "HISS": 8.6e-21, "r²SCAN": 8.4e-18}, "its_range_among_the_hybrids_in_decades": 1.2, "in_HSE06": {"coupling_eV_per_u½Å": 0.04, "coupling_taken_at": "O_C–v_C(+2)", "Sommerfeld_factor_at_300_K": 0.0028, "coefficient_at_300_K_cm³_per_s": 1.4e-12, "cross_section_cm²": {"150 K": 1.4e-20, "450 K": 6.8e-19}, "its_activation_energy_near_300_K_eV": 0.09}}, "agreement_between_methods": {"the_level_lies": {"in the gap's lower half": "HSE06, DD-r²SCAN, HISS and r²SCAN"}, "the_lower_barrier_on_the_curves_is": {"the hole's": "HSE06, DD-r²SCAN, HISS and r²SCAN"}, "the_electron's_capture_is": {"inverted": "HSE06, DD-r²SCAN, HISS and r²SCAN"}, "the_hole's_capture_is": {"inverted": "HSE06, DD-r²SCAN, HISS and r²SCAN"}, "range_of_λ_among_the_hybrids_as_percent_of_its_mean": 9}, "atoms_in_HSE06": {"orbital_that_takes_the_carrier": "By Löwdin's projections at x = 0.5 and one k-point, which can make like atoms differ, it has 27% on Si6 (mostly p), 21% on Si5 (mostly p), 7% on Si1 (mostly p) and 5% on C2 (mostly p), and 8% on the half of the atoms that is furthest from the defect.", "bonds_and_near_distances_that_change_most_Å_from_+2_to_+1": ["Si1–Si5 2.870 → 2.599", "Si1–Si6 2.900 → 2.666", "Si7–Si6 3.374 → 3.273", "Si7–Si5 3.357 → 3.259", "Si1–C1 1.927 → 2.022", "Si1–C2 1.929 → 2.018", "Si5–C3 1.867 → 1.917", "Si8–C4 1.926 → 1.876", "Si9–C5 1.927 → 1.879"], "shortest_distances_between_a_vacancy's_neighbours_Å": ["Si–Si 2.37 → 2.34 (3.08 in the perfect crystal)", "Si–Si 2.87 → 2.60 (3.08 in the perfect crystal)", "Si–Si 2.90 → 2.67 (3.08 in the perfect crystal)", "Si–Si 3.19 → 3.18 (3.08 in the perfect crystal)", "Si–Si 3.36 → 3.26 (3.08 in the perfect crystal)", "Si–Si 3.37 → 3.27 (3.08 in the perfect crystal)"], "columns": "atom | place at x = 0, in Å from the defect's middle | move to x = 1, in Å | moments at x = 0 and 1, in μB | Bader charges likewise", "nearest_atoms": ["O1 | 0.76 -0.44 1.42 | 0.01 0.00 0.01 | 0.00 0.00 | -1.71 -1.71", "Si1 | 0.44 -0.26 -1.41 | -0.17 0.08 0.08 | 0.00 0.12 | 1.19 1.15", "Si2 | -0.79 0.45 1.81 | -0.01 0.01 -0.01 | 0.00 0.01 | 2.93 2.92", "Si3 | 2.34 0.46 1.80 | -0.01 0.00 0.00 | 0.00 0.00 | 2.92 2.92", "Si4 | 0.77 -2.26 1.79 | 0.00 0.00 -0.01 | 0.00 0.00 | 2.92 2.92", "Si5 | -2.33 -0.49 -0.69 | 0.10 -0.05 -0.04 | 0.00 0.17 | 2.36 2.15", "Si6 | -0.76 2.28 -0.69 | 0.08 -0.04 -0.05 | 0.00 0.22 | 2.38 2.14", "Si7 | -0.61 0.34 -3.44 | -0.03 0.02 0.03 | 0.00 0.03 | 2.23 2.10", "C1 | 2.22 0.47 -1.46 | -0.04 0.01 0.01 | 0.00 0.04 | -2.77 -2.73", "C2 | 0.70 -2.17 -1.46 | -0.02 0.02 0.01 | 0.00 0.05 | -2.77 -2.74", "C3 | -3.79 0.44 -1.41 | 0.04 -0.02 0.00 | 0.00 0.01 | -2.81 -2.80", "C4 | 0.76 3.07 -1.43 | 0.04 0.07 0.00 | 0.00 0.05 | -2.81 -2.85", "C5 | -2.28 -2.20 -1.43 | -0.03 -0.07 0.00 | 0.00 0.05 | -2.81 -2.85", "Si8 | 0.76 4.89 -0.79 | 0.02 0.02 0.00 | 0.00 0.02 | 2.84 2.86", "Si9 | -3.85 -3.11 -0.78 | -0.01 -0.02 0.00 | 0.00 0.02 | 2.84 2.86"]}, "curves_in_HSE06": {"columns": "x | Q in u½Å | the cell's energy in eV above its own minimum, of O_C–v_C(+2) | of O_C–v_C(+1). Brackets mark a point that the curve leaves out, as one charge's electrons are changing their state there or before it, and a dash one that wasn't obtained.", "points": ["-2.41 | -3.81 | 2.591 | –", "-1.75 | -2.78 | 1.395 | –", "-1.14 | -1.81 | 0.597 | –", "-0.55 | -0.87 | 0.139 | (1.062)", "0.00 | 0.00 | 0.000 | 0.496", "0.25 | 0.40 | 0.029 | 0.286", "0.50 | 0.79 | 0.115 | 0.130", "0.75 | 1.19 | 0.260 | 0.033", "1.00 | 1.58 | 0.462 | 0.000", "1.51 | 2.40 | 1.059 | 0.152", "2.01 | 3.19 | 1.874 | 0.616", "2.51 | 3.97 | (2.935) | 1.417", "3.00 | 4.75 | (4.333) | 2.632"]}, "host_crystal": {"primitive_cell_Å": ["3.0779 0.0000 0.0000", "-1.5390 2.6655 0.0000", "0.0000 0.0000 10.0772"], "supercell_matrix": [[0, 4, 0], [2, -1, -1], [-5, -2, 0]], "nearest_image_Å": 12.3, "means_over_directions_in_r²SCAN": {"optical_permittivity": 6.64, "static_permittivity": 10.0, "mean_longitudinal_optical_phonon_meV": 121}, "masses_of_one_band_and_valley_in_HSE06": {"electron": {"density_of_states": 0.35, "harmonic_mean": 0.34}, "hole": {"density_of_states": 1.6, "harmonic_mean": 0.68}}}, "run_times": ["HSE06 relaxation and search for lower electronic states in our DFT code, 3 runs (159 atoms): 24 to 31 s each on one H100.", "HSE06 in our DFT code: both charges' relaxations, the points of both curves, and the searches for lower electronic states (159 atoms): 193 s on one H100.", "HSE06 relaxation of the perfect supercell, and band edges in the primitive cell, in our DFT code (160 atoms): 17 s on one H200.", "HSE06 electron–phonon couplings with the band edges in our DFT code (159 atoms): 146 s on one H100.", "DD-r²SCAN in our DFT code: both charges' relaxations, the points of both curves, and the searches for lower electronic states (159 atoms): 295 s on one H100.", "DD-r²SCAN relaxation of the perfect supercell, and band edges in the primitive cell, in our DFT code (160 atoms): 22 s on one H200.", "HISS in our DFT code: both charges' relaxations, the points of both curves, and the searches for lower electronic states (159 atoms): 263 s on one H100.", "HISS relaxation of the perfect supercell, and band edges in the primitive cell, in our DFT code (160 atoms): 24 s on one H200.", "r²SCAN in our DFT code: both charges' relaxations, the points of both curves, and the searches for lower electronic states (159 atoms): 1,221 s on 32 vCPUs (AMD EPYC 9755).", "r²SCAN relaxation of the perfect supercell, and band edges in the primitive cell, in our DFT code (160 atoms): 27 s on 32 vCPUs (AMD EPYC)."]}